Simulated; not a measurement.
{"formula": "Bi2Cu(SeO3)4", "space_group": "P2_1/c", "property": "orbital make-up of the electronic states", "method": {"name": "r²SCAN+U (U = 3 eV on Cu), with Löwdin's projections of the states", "program": "our DFT code", "known_error": "In our tests on eleven compounds of Cr to Ni, VASP's U, which acts on other orbitals than our DFT code's, gave the d states 1 to 9 points more of the valence edge, in one made the lowest empty state another band's, and moved the d states' centre up by up to 0.4 eV and the anion's p down by up to 0.6 in the five where those were compared, while another choice of orbitals often changes a share by 10 to 60% of itself."}, "notes": ["Our DFT code projects the states on free atoms' orbitals, made orthogonal by Löwdin's method, and our own script averages over energy, so counts and shares are approximate.", "A shell's centre is the mean energy of the middle 80% of its filled states, over all its element's atoms, and its marks are the means around their 10% and 90% points. Its count includes its share of the bonds, so a formally empty shell has one too.", "What a shell has below the lowest energy that is counted, as in the 2s bands of N, O and F, is left out, so its count can be short.", "Energies are from the valence-band top, and states are counted down to −12 eV, or −17 for Bi 6s. A shell may have gaps between its marks, so its centre is a mean and needn't be a level. Weight in a distant band can pull a mark far out, and the centre too.", "The U lowers the filled states of the shell that it acts on and raises the empty ones, so these figures depend on its size.", "The shares of the highest filled and the lowest empty state are means over any states that are degenerate with them. Those within 0.3 eV can differ, since a flatter band nearby can outweigh that state.", "The rest of the states lies in shells that aren't named, such as most elements' outer s, or in no orbital, as between the atoms. Most metals' empty p shells aren't projected on, so their neighbours' counts and shares take in part of that weight.", "These states are calculated without spin–orbit coupling, which would split Bi 6p and Se 4p.", "The remaining notes are on the crystal's structure and ground state.", "In our tests on ten oxides and oxychlorides of divalent Cu, the gap in r²SCAN with a U missed measured ones by 0.4 eV on average, and was from 1.0 too narrow to 0.4 too wide.", "r²SCAN+U can choose the wrong magnetic order, or give one to a crystal that really has none.", "Where Cu is beyond divalent, the gap and the moments can be false: r²SCAN with a U gave both to LaCuO₃, whose films are paramagnetic metals (Wang et al., arXiv:2504.07369, 2025)."], "caution": "The crystal's structure or ground state is in some doubt; see the notes after the results.", "values": {"filled_shells": {"Bi 6s": {"electrons_per_atom": 1.9, "centre_eV": -8.07, "lower_mark_eV": -11.4, "upper_mark_eV": -1.0}, "Bi 6p": {"electrons_per_atom": 1.3, "centre_eV": -3.93, "lower_mark_eV": -7.1, "upper_mark_eV": -1.4}, "Cu 3d": {"electrons_per_atom": 9.2, "centre_eV": -3.23, "lower_mark_eV": -5.4, "upper_mark_eV": -1.5}, "Se 4p": {"electrons_per_atom": 2.1, "centre_eV": -4.88, "lower_mark_eV": -6.8, "upper_mark_eV": -1.4}, "O 2p": {"electrons_per_atom": 4.9, "centre_eV": -2.85, "lower_mark_eV": -6.7, "upper_mark_eV": -0.8}}, "shares_within_0.3_eV_of_the_valence_band_top_percent": {"O 2p": 71, "Cu 3d": 11, "Se 4p": 6, "Bi 6s": 3, "Bi 6p": 1, "the rest": 8}, "shares_within_0.3_eV_of_the_conduction_band_bottom_percent": {"Cu 3d": 63, "O 2p": 24, "Se 4p": 4, "Bi 6p": 1, "the rest": 7}, "shares_of_the_highest_filled_state_percent": {"O 2p": 72, "Cu 3d": 12, "Se 4p": 5, "Bi 6s": 4, "Bi 6p": 1, "the rest": 7}, "shares_of_the_lowest_empty_state_percent": {"Cu 3d": 64, "O 2p": 20, "Bi 6p": 4, "Se 4p": 3, "the rest": 9}, "other_spins_edge_below_the_valence_band_top_eV": 0.23, "other_spins_edge_above_the_conduction_band_bottom_eV": 1.78, "top_and_bottom_have_opposite_spins": true}, "structure": {"cell": {"a": 4.453, "b": 15.989, "c": 8.169, "beta": 95.11}, "sites": [["Bi", "4e", 0.495, 0.2272, 0.9615], ["Cu", "2a", 0, 0, 0], ["Se", "4e", 0.0237, 0.6284, 0.8692], ["Se", "4e", 0.4506, 0.5699, 0.2542], ["O", "4e", 0.0547, 0.2207, 0.5292], ["O", "4e", 0.0785, 0.1472, 0.8308], ["O", "4e", 0.2071, 0.0248, 0.2168], ["O", "4e", 0.3311, 0.571, 0.4461], ["O", "4e", 0.4018, 0.6509, 0.8802], ["O", "4e", 0.4604, 0.1758, 0.2425]], "relaxed_in": "r²SCAN+U (U = 3 eV on Cu)", "starting_structure": "a calculated one from the Materials Project"}, "ground_state": {"method": "r²SCAN+U", "program": "our DFT code", "energy_above_hull_meV_per_atom": 0, "magnetic_order": "ferromagnetic", "kind_of_order_is_decided_in_this_method": false}, "notes_on_the_results": {"notes": ["The remaining notes are on the crystal's structure and ground state.", "The magnetic order is undecided, since the lowest states are too close to rank with confidence.", "The gap depends on the order: in r²SCAN+U and on the same k-points, another state, with opposed spins and no net moment, has a gap that is 0.11 eV wider.", "The electrons with a U may settle in several states, and this is the lowest that a search found in this cell."]}, "run_times": {"this_property": ["Our DFT code, r²SCAN+U single point with density of states (38 atoms, 54 k-points, 364-point k-mesh for the density of states, spin-polarised): 4.2 min on 16 vCPUs (AMD EPYC)."]}}